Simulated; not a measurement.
{"film": "RuAl", "face": "RuAl(110)", "precursor": "RuO4", "co_reactants": ["Al(C2H5)3"], "about": "A calculated cycle of thermal atomic layer deposition (ALD), in growth on one face of the film itself, so it says nothing of nucleation on another material. Its values are calculated, and use a measurement only where they say so. The precursor and the process may never have been tried, and volatility wasn't calculated. * marks an adsorbed species, (g) a gas and (s) a solid. Formulas show which atoms are joined, and no multiple bonds.", "caveat": "In rev-vdW-DF2's tests of this slab with Cl, CO and an adatom, a finer k-mesh than the energies' moved an energy of adsorption by up to 0.007 eV (0.4%), a wider cell (where the site was the same) by 0.01 eV (0.6%), and more held layers by 0.05 eV (2.7%), where the percentages are of those energies' mean size. The clean slab has no moment in rev-vdW-DF2, but r²SCAN+rVV10 has a magnetic state that is 1 meV an atom lower, which isn't used.", "series": ["Thermal ALD on RuAl(110) with Al(C2H5)3, in which the metal's precursor changes", "Thermal ALD on RuAl(110) from RuO4, in which the co-reactant changes", "Thermal ALD from RuO4 and Al(C2H5)3, in which the film or its face changes"], "conditions": "RuO4 at 10 Pa for 2 s, then Al(C2H5)3 at 100 Pa for 10 s, each followed by 5 s in vacuum. Single Al(C2H5)3 units are in equilibrium with larger molecules, which are taken to land as such units with no barrier.", "method": {"slab": "The slab was cut from the crystal at rev-vdW-DF2's lattice (a = 2.993 Å), and is 6.3 Å thick, with its lowest 50% of atoms held and Al and Ru outermost. In rev-vdW-DF2 its surface energy is 42% above that of the lowest face that was tried, (100), at chemical potentials midway between those of the film's equilibria with its two neighbouring solids.", "dft": "Plane-wave PAW DFT in our DFT code. Each adsorbed fragment and each step was calculated alone on a slab about 11 to 14 Å wide. Learned potentials proposed poses and paths, and rev-vdW-DF2 gave the structures and the adsorbates' harmonic vibrations. r²SCAN+rVV10, optB88-vdW and RPBE are single points on those. optB88-vdW is close kin to rev-vdW-DF2, so their agreement shows little. RPBE has no dispersion, and can leave a molecule unbound on those structures, which acts as a false barrier to its landing, so its kinetics means little for bulky precursors. r²SCAN+rVV10 would make this slab a magnet, so for states with a moment it ran without spin, and rev-vdW-DF2's change with spin was added. ", "network": "The steps were listed by rule: the loss of each ligand, the scissions of small fragments, chosen transfers of H and of ligands, and the ways to volatile products. A step outside that list may be faster. A metal complex or silane that any of our cycles doses is taken only in the pose in which it lands, even where a step makes it on the face. Some have a form that is lower by 0.2 to about 2 eV, so such a step can be far too slow. No step here joins C* to C2*, which can matter. The co-reactant by itself runs on all this cycle's steps, which depend on the precursor's ligands, so its own deposit, and whether growth counts as self-limited, can differ greatly between cycles on one face.", "rates": "Harmonic transition-state theory, on the adsorbates' own modes less a saddle's lowest, with those under 50 cm⁻¹ raised to that, and ideal gases with their full entropy. There's no tunnelling, and equivalent paths count once. Diffusion and a molecule's landing in its adsorbed state are assumed to have no barrier. An atom joins or leaves a solid, with no barrier, as a bare adatom. On a flat face a lone one usually lies well above the solid, so the last ligand may leave more easily at a real step or island. A metal atom can also do so with one of the face's O, as at a kink, and in a further run with one halogen. Either can give etching, which may or may not be real. Where DFT's layers of a compound film's own elements, or of Al or Zn, gather into islands, atoms also pass straight between those and the solids, which can speed etching as well as growth, though a step's values are a lone adatom's. Other atoms first have to leave theirs.", "simulation": "Our own mean-field rate equations, with 15 sites a nm² and nothing fitted to measurements, ran from the clean face for up to 100 cycles. Residues can go on building up for thousands, so even a growth that isn't marked as still changing may later fall, or stop. By-products never return, one with a metal, Si or B but no C or H leaves no faster than its vapour pressure in that functional allows (where it isn't also a reactant, and the calculated solids and 100 Pa of O2 can make it up; RPBE's is often many powers of ten above the others', and can give false etching), and the face keeps its structure. In a cycle, residues stay on top and block the face, and a solid that their chemical potentials favour is only noted. The precursor was also run by itself, on the steps that all its cycles on this face share, and once more with its metal's carbides, nitrides, oxides and phosphides free to grow and one atomic layer of the film within reach. Any carbon of its own can also become graphite, with no barrier, in a third such run, and in no other. In those three its own O, and its N except on a nitride, are crowded as its other fragments are. No other solid has a surface of its own, so the model can miss the growth of an oxide that ends a real window. The cycles ended sooner only where they repeated exactly, or were very slow to integrate. Any others are marked as still changing if their deposit varied by over 5% plus 0.005 atoms a nm² in the last 30, unless they swing. A swing's mean can depend on the time steps. The metal and each calculated compound of the film's two elements can grow, with no barrier to nucleation or to mixing, though a bare metal atom reaches a compound only through its pure solid, and one atomic layer of the earlier film can react in each cycle, or in the whole of a reactant's run by itself. Many windows rest on that depth. Bare foreign adatoms that are under 1e-20 a site name no solid, unless the face also holds islands of them, or bare carbon chains.", "crowding": "A fragment's binding weakens as in DFT's layers of it, or of one with the same two or more atoms other than H, and steeply beyond the densest, which a small cell can make too sharp for a large ligand. Any other, and NH3, is raised by the layer's spreading pressure times its van der Waals footprint, and if it's volatile by at most its binding. Any attraction in DFT's layers is left out, unless single atoms gather into islands. A gas with a calculated vapour pressure counts as volatile above 1e-4 Pa, a sharp switch that can itself start or stop the growth. Only this cycle's own layers lend their curves, so another cycle on this face may crowd the same fragment differently. A molecule that may lie on top of the layer takes almost no room, so one that evaporates slowly can pile up past a layer. A metal complex's saddle is raised as its reactants are, and any other by the mean of its two sides. There are no hydrogen bonds between unlike species, so NH3 and H2O are hindered too much. In 5678 of our rev-vdW-DF2 calculations of a fragment or a saddle in a layer of another, made after this rule was chosen, the mean rise was 0.52 eV, and 0.80 eV by this rule, whose mean error was 0.50 eV (77% of the rises' mean size). 40% of those layers were of O, CO, Cl or F, and 75% on pure metals. A full layer can jam, since a step's products need their whole size in it, which can give a false lack of growth. Growth can be very sensitive to those sizes: making one residue 7% smaller cut one cycle's a hundredfold, and giving fragments that differ only in H their own sizes, in place of one, moved some onsets by over 200 K, in several functionals alike. The model also assumes that H crowds only H, that bare metal atoms crowd only each other, that a co-reactant's own O, N, halogen, Si, B, Al or Zn species crowd only each other (but for O beside a halide or oxide precursor), and that all the rest crowd each other. In DFT's layers those groups do crowd each other. The assumption stands in for a real layer's defects and for reactions on top of it, so the groups' amounts can add up to more than a real face holds. One further run has a single group."}, "checks_against_measurements": ["This model missed our pass mark against published processes (70% of each outcome right, and temperatures within 50 K, better than guessing their median and 75% in order). So did an earlier version, whose cases guided its changes. It ran at its own doses, on flat faces, and is fitted to no case, but wasn't built blind to any. Growth counted, self-limited or not, at any temperature that the paper tried, unless one foreign solid stayed favoured. The figures are rev-vdW-DF2's. Its new cases are too few for a pass. Of 6 processes that grew the metal, it grew it in 3, but all of those are just old cases with one more dose. In 6 that grew an oxide or a nitride, it grew no metal, but nothing else either. For 7 precursors, its temperatures of decomposition were a mean 219 K from the published ones (42% of the absolute temperature; +162 K with its sign), or 120 K (23%; +40 K) if their carbon can become graphite, against 85 K for guessing their median. Many of the published ones are only upper bounds, and one is disputed. On the old cases, which are no test of the changes, it grew the metal in 19 of the 24 that did (RPBE in 4, and rev-vdW-DF2 in 2 if every adsorbate crowds every other), and wrongly in 3 of the 11 that didn't. It was off by 78 K (16%; +58 K) in 18 lowest reported temperatures of growth, against 47 K for guessing, and by 267 K (50%; +255 K) in 8 of decomposition, or 126 K (24%; +37 K) with graphite, against 86 K. Temperatures outside 50 to 650 °C count as those ends, and without graphite 9 of the 15 precursors didn't decompose below 650 °C. Most of the processes that grew the metal burn the ligands of Ru, Rh or Ir, and none confirms the model's growth from a chloride, or of a silicide or an aluminide.", "The model also missed our pass mark on published processes for Co, Cu, Ni, Pt, W and four nitrides, with no silicide or aluminide among them. They were listed beforehand, but the model was then changed after runs on closely related cycles, and a few weren't calculated. In rev-vdW-DF2 it grew the metal in 13 of 15 that did (7 if every adsorbate crowds every other, and 4 in RPBE), though two of those were only a Cu precursor's own decomposition. The count stayed at 13 until more of nitrogen's steps were added, which made it 14, but that came after these results had been seen, so the gain is no test. It grew the metal in just 2 of 12 more that had been set aside as poorer tests. It grew a conducting nitride in 2 of 10 that did, and only from 450 °C. Of 28 that gave an oxide, another nitride or nothing, it wrongly grew the conductor in 11 (4 with that crowding), and nothing in 14. With O₂ or O₃ as the only co-reactant, all 12 processes of Co, Cu, Ni and W really gave oxides, but it gave the metal in 7. It was off by a mean 122 K (23% of the absolute temperature; +89 K with its sign) in 11 lowest reported temperatures of growth, most of all on the nitrides, against 79 K for guessing their median. In 11 temperatures of decomposition, many only bounds and none on Cu or Ni, it was off by 264 K (51%; +264 K), or 135 K (26%; +84 K) with graphite, against 66 K. Those figures count as 650 °C the 2 that didn't grow below that, and the 7 that didn't decompose (1 with graphite).", "Against the tabulated enthalpies of 26 whole reactions of 12 precursors (halides, carbonyls and RuO₄), for each molecule of precursor, the mean absolute error was 1.57 eV (47% of the mean size) in rev-vdW-DF2, 1.59 (47%) in r²SCAN+rVV10, 1.94 (57%) in optB88-vdW and 1.76 (52%) in RPBE. Every one was too far uphill in every method, so the methods' spread doesn't show this error. VASP repeated three of them in all but RPBE, and was a further 0.05 to 0.36 eV uphill (2% to 13% of the error). In rev-vdW-DF2, 93 differences between them of over 0.3 eV (5.1 on average) were 15% off, and 95% had the right sign. So rev-vdW-DF2 missed our pass mark (0.5 eV and 15%). For 3 that burn two precursors' ligands, the mean absolute error was 5.53 eV (8.9% of the mean size) in rev-vdW-DF2, 4.46 (7.1%) in r²SCAN+rVV10, 5.67 (9.1%) in optB88-vdW and 4.88 (7.8%) in RPBE. So rev-vdW-DF2 missed our pass mark (the same).", "Against 15 barriers of small molecules on Ru, Rh, Ir and NiAl, derived from measurements (three are those of functionals that match molecular beams, one of them RPBE), the mean absolute error was 0.41 eV (46% of the mean size) in rev-vdW-DF2, 0.50 (55%) in r²SCAN+rVV10, 0.35 (39%) in optB88-vdW and 0.16 (18%) in RPBE. On average rev-vdW-DF2 put the 7 from the gas 0.56 eV (77%) too low, the 5 splittings on the surface 0.29 eV (31%) too low and the 3 recombinations 0.28 eV (22%) too high. In rev-vdW-DF2, 29 differences between them of over 0.2 eV (0.87 on average) were 58% off, and 86% had the right sign. So rev-vdW-DF2 missed our pass mark (0.2 eV and 25%, with differences under 50% off and 85% right in sign). RPBE met it. Trends between faces are barely tested. No measured case had a halogen, a precursor or a large ligand, or was on Mo or a silicide.", "Against 9 binding energies of H, O and small molecules on Ru, Rh and Ir, derived from measurements, the mean absolute error was 0.33 eV (29% of the mean size) in rev-vdW-DF2, 0.49 (43%) in r²SCAN+rVV10, 0.33 (29%) in optB88-vdW and 0.29 (25%) in RPBE. In rev-vdW-DF2, all of them were too strong. RPBE's error is mostly that of NH₃ and two alkanes, which it binds too weakly or not at all. In rev-vdW-DF2, 7 differences between them of over 0.2 eV (0.61 on average) were 25% off, and 100% had the right sign. So rev-vdW-DF2 missed our pass mark (0.2 eV and 25%, with differences under 50% off and 85% right in sign). Trends between faces are barely tested. No measured case had a halogen, a precursor or a large ligand, or was on Mo or a compound."], "this_network": {"fragments": 44, "steps": {"with a saddle": 66, "with no saddle on their lowest proposed path": 1, "with an estimated top": 2, "dropped, since a fragment of theirs falls apart by itself": 1}, "layers": 13}, "how_steps_are_given": "Each functional's list is the reaction energy and the barrier (electronic, in eV), and log10 of the rate constant per second at 200, 300 and 400 °C. All are for the bare face, and count from reactants that lie apart, so crowding changes them. A rate is the constant times each reactant's coverage, and a landing's is for one site at its dose's pressure. The bonds and the prefactor are rev-vdW-DF2's, and the prefactor goes with the electronic barrier at 300 °C. The lists of fastest steps rank only scissions, chosen transfers and desorption, and not additions or most other reverse steps, which may be faster.", "cycle": {"simulation": "rev-vdW-DF2's at 400 °C", "outcome": "no growth of RuAl, with solid Al2O3 favoured; the co-reactant by itself, from the clean face, goes on depositing its own metal", "route": "A closed route for one unit of film, which doesn't run at any useful rate. It's pieced together from the commonest steps in any of that simulation's cycles, with a preference for taking up a co-reactant and for ordinary by-products.", "net": {"reaction": "Al(C2H5)3(g) + RuO4(g) → RuAl(s) + 3/2 C2H4(g) + 3/2 C2H6(g) + 2 O2(g)", "electronic energy, and free energy at 200, 300 and 400 °C with each gas at 1 bar, in eV": {"rev-vdW-DF2": [2.23, 0.25, -0.14, -0.52], "r²SCAN+rVV10": [1.6, -0.38, -0.77, -1.16], "optB88-vdW": [2.5, 0.52, 0.12, -0.26], "RPBE": [2.11, 0.13, -0.26, -0.65]}, "agreement": "The functionals disagree on the sign at 300 °C, where they differ by up to 0.89 eV, or 276% of its mean size.", "by_other_methods": {"about": "Enthalpy at 298 K, partly from measurement. The gases and the solid's free atoms are in each method, in Gaussians, with rev-vdW-DF2's vibrations. The atoms condense by their elements' measured enthalpies of sublimation (CRC Handbook, 2000), and a compound forms from its elements in rev-vdW-DF2. It has no spin–orbit coupling, whose lowering of a heavy atom would put deposition further downhill. No rate or simulation uses it. Against the tabulated enthalpies of 12 reductions of gaseous halides and oxides by H₂, the mean absolute error was 0.46 eV (20% of the mean size) in ωB97M-V, 0.55 (23%) in ωB97M(2) and 0.35 (15%) in CCSD(T). So ωB97M-V missed our pass mark (0.5 eV and 15%). On the 26 reactions by which the slabs' methods were checked, the mean absolute error was 0.72 eV (21% of the mean size) in ωB97M-V, 0.85 (25%) in ωB97M(2) and 0.32 (9.4%) in CCSD(T). On the 3 that burn ligands, the mean absolute error was 1.68 eV (2.7% of the mean size) in ωB97M-V, 1.68 (2.7%) in ωB97M(2) and 0.32 (2.1%) in CCSD(T) (on the 1 that gave a value). No scored case had Rh or Ir.", "enthalpy_at_25_°C_eV": {"CCSD(T)": 0.96, "ωB97M-V": -0.77, "ωB97M(2)": 1.54}}}, "doses": [{"dose": "RuO4", "sum": "RuO4(g) → Ru(s) + 4 O*", "steps": [{"step": "RuO4(g) → RuO4*", "rev-vdW-DF2": [-6.36, 0.0, 3.8, 3.8, 3.7], "r²SCAN+rVV10": [-7.05, 0.0, 3.8, 3.8, 3.7], "optB88-vdW": [-6.66, 0.0, 3.8, 3.8, 3.7], "RPBE": [-4.11, 0.0, 3.8, 3.8, 3.7]}, {"step": "RuO4* → RuO3* + O*, with no saddle by assumption", "note": "Many starts of RuO4* fell apart as they relaxed on the learned potential PET-MAD, so the simulation lets it split and rejoin with no saddle, beside any path that has one. DFT didn't test that.", "reaction_energy_eV": {"rev-vdW-DF2": -0.13, "r²SCAN+rVV10": -0.18, "optB88-vdW": 0.01, "RPBE": -0.53}}, {"step": "RuO3* → RuO2* + O*", "note": "Its lowest proposed path had no saddle. Any further barrier is the height of a pose on that path over the lowest one.", "rev-vdW-DF2": [-0.71, 8.4, 9.1, 9.6], "r²SCAN+rVV10": [-0.92, 0.09, 11.4, 11.5, 11.6], "optB88-vdW": [-0.73, 0.35, 8.6, 9.2, 9.7], "RPBE": [-0.35, 0.61, 5.9, 7.0, 7.7], "log10_prefactor": 12.3}, {"step": "RuO2* → RuO* + O*", "rev-vdW-DF2": [-0.22, 0.32, 9.8, 10.4, 10.8], "r²SCAN+rVV10": [-0.18, 0.42, 8.8, 9.5, 10.1], "optB88-vdW": [-0.14, 0.3, 9.9, 10.5, 10.9], "RPBE": [-0.54, 0.14, 11.7, 12.0, 12.2], "bonds_at_the_saddle": "Ru–O 3.00 Å", "log10_prefactor": 13.2}, {"step": "RuO* → Ru(s) + O*, as at a kink, with no saddle by assumption", "reaction_energy_eV": {"rev-vdW-DF2": -2.07, "r²SCAN+rVV10": -2.3, "optB88-vdW": -2.05, "RPBE": -1.58}}]}, {"dose": "Al(C2H5)3", "sum": "Ru(s) + Al(C2H5)3(g) + 4 O* → RuAl(s) + 3/2 C2H4(g) + 3/2 C2H6(g) + 2 O2(g)", "steps": [{"step": "Al(C2H5)3(g) → Al(C2H5)3*", "rev-vdW-DF2": [-2.38, 0.0, 4.9, 4.8, 4.8], "r²SCAN+rVV10": [-2.76, 0.0, 4.9, 4.8, 4.8], "optB88-vdW": [-2.31, 0.0, 4.9, 4.8, 4.8], "RPBE": [-0.56, 0.0, 4.1, 3.1, 2.5]}, {"step": "Al(C2H5)3* → Al(C2H5)2* + C2H5*", "rev-vdW-DF2": [-0.31, 9.7, 10.3, 10.8], "r²SCAN+rVV10": [-0.38, 9.7, 10.4, 10.8], "optB88-vdW": [-0.17, 0.41, 9.0, 9.8, 10.3], "RPBE": [-0.45, 0.31, 10.0, 10.6, 11.0], "bonds_at_the_saddle": "Al–C 3.20 Å", "log10_prefactor": 13.3}, {"step": "Al(C2H5)2* → Al(C2H5)* + C2H5*", "rev-vdW-DF2": [-0.35, 0.0, 12.4, 12.4, 12.4], "r²SCAN+rVV10": [-0.44, 0.02, 12.2, 12.2, 12.2], "optB88-vdW": [-0.21, 0.01, 12.3, 12.3, 12.3], "RPBE": [-0.24, 0.03, 12.0, 12.1, 12.1], "bonds_at_the_saddle": "Al–C 2.37 Å", "log10_prefactor": 12.4}, {"step": "C2H5* → C2H4* + H*", "times": "3/2", "rev-vdW-DF2": [-0.46, 0.1, 12.8, 12.9, 12.9], "r²SCAN+rVV10": [-0.48, 0.11, 12.7, 12.8, 12.9], "optB88-vdW": [-0.45, 0.13, 12.5, 12.6, 12.7], "RPBE": [-0.42, 0.11, 12.6, 12.7, 12.8], "bonds_at_the_saddle": "C–H 1.51 Å", "log10_prefactor": 13.8}, {"step": "Al(C2H5)* + H* → Al* + C2H6*", "rev-vdW-DF2": [0.33, 1.64, -4.1, -1.1, 1.0], "r²SCAN+rVV10": [0.47, 1.8, -5.9, -2.5, -0.2], "optB88-vdW": [0.29, 1.69, -4.7, -1.6, 0.6], "RPBE": [0.57, 1.94, -7.4, -3.8, -1.3], "bonds_at_the_saddle": "Al–C 2.71 Å, C–H 1.49 Å", "log10_prefactor": 13.3}, {"step": "C2H5* + H* → C2H6*", "times": "1/2", "rev-vdW-DF2": [0.21, 0.84, 4.9, 6.7, 7.9], "r²SCAN+rVV10": [0.42, 1.07, 2.5, 4.7, 6.2], "optB88-vdW": [0.0, 0.72, 6.2, 7.7, 8.8], "RPBE": [-0.14, 0.59, 7.6, 8.9, 9.8], "bonds_at_the_saddle": "C–H 1.58 Å", "log10_prefactor": 14.0}, {"step": "C2H4* → C2H4(g)", "times": "3/2", "rev-vdW-DF2": [1.37, 1.37, 2.3, 4.8, 6.5], "r²SCAN+rVV10": [1.56, 1.56, 0.3, 3.1, 5.1], "optB88-vdW": [1.26, 1.26, 3.5, 5.8, 7.3], "RPBE": [0.63, 0.63, 10.2, 11.3, 12.0], "log10_prefactor": 16.8}, {"step": "C2H6* → C2H6(g)", "times": "3/2", "rev-vdW-DF2": [0.37, 0.37, 11.0, 11.6, 12.0], "r²SCAN+rVV10": [0.45, 0.45, 10.2, 10.9, 11.4], "optB88-vdW": [0.4, 0.4, 10.7, 11.4, 11.8], "RPBE": [-0.2, 0.0, 13.0, 13.1, 13.1], "log10_prefactor": 14.9}, {"step": "Ru(s) + Al* → RuAl(s)", "reaction_energy_eV": {"rev-vdW-DF2": -0.38, "r²SCAN+rVV10": -0.54, "optB88-vdW": -0.37, "RPBE": -0.63}}, {"step": "2 O* → O2*, with no saddle by assumption", "times": "2", "note": "Many starts of O2* fell apart as they relaxed on the learned potential PET-MAD, so the simulation lets it split and rejoin with no saddle, beside any path that has one. DFT didn't test that.", "reaction_energy_eV": {"rev-vdW-DF2": 4.11, "r²SCAN+rVV10": 4.51, "optB88-vdW": 4.21, "RPBE": 3.71}}, {"step": "O2* → O2(g)", "times": "2", "rev-vdW-DF2": [2.28, 2.28, -7.2, -3.1, -0.3], "r²SCAN+rVV10": [2.18, 2.18, -6.2, -2.2, 0.5], "optB88-vdW": [2.29, 2.29, -7.4, -3.3, -0.4], "RPBE": [1.57, 1.57, 0.3, 3.1, 5.1], "log10_prefactor": 16.9}]}]}, "competing_reactions": {"fastest_steps_of_each_reactant_and_ligand": {"RuO4*": [{"step": "RuO4* → RuO3* + O*, with no saddle by assumption", "values": "as above"}, {"step": "RuO4* → RuO3* + O*", "note": "In DFT further bonds parted beyond its top.", "rev-vdW-DF2": [-0.13, 10.1, 10.7, 11.2], "r²SCAN+rVV10": [-0.18, 0.35, 9.9, 10.6, 11.0], "optB88-vdW": [0.01, 0.3, 10.4, 11.0, 11.4], "RPBE": [-0.53, 0.25, 11.0, 11.4, 11.8], "bonds_at_the_saddle": "Ru–O 2.59 Å", "log10_prefactor": 13.7}, {"step": "RuO4* → RuO4(g)", "rev-vdW-DF2": [6.36, 6.36, -49.8, -38.1, -29.9], "r²SCAN+rVV10": [7.05, 7.05, -57.2, -44.2, -35.1], "optB88-vdW": [6.66, 6.66, -53.0, -40.7, -32.1], "RPBE": [4.11, 4.11, -25.9, -18.3, -13.1], "log10_prefactor": 17.8}], "Al(C2H5)3*": [{"step": "Al(C2H5)3* → Al(C2H5)2* + C2H5*", "values": "as above"}, {"step": "Al(C2H5)3* → Al(C2H5)3(g)", "rev-vdW-DF2": [2.38, 2.38, -5.6, -1.2, 1.9], "r²SCAN+rVV10": [2.76, 2.76, -9.7, -4.6, -1.0], "optB88-vdW": [2.31, 2.31, -4.9, -0.6, 2.4], "RPBE": [0.56, 0.56, 13.0, 13.1, 13.1], "log10_prefactor": 19.7}], "C2H5*": [{"step": "C2H5* → C2H4* + H*", "values": "as above"}, {"step": "C2H5* → CH3CH* + H*", "rev-vdW-DF2": [-0.31, 0.21, 11.8, 12.0, 12.2], "r²SCAN+rVV10": [-0.4, 0.21, 11.8, 12.0, 12.2], "optB88-vdW": [-0.27, 0.25, 11.4, 11.7, 11.9], "RPBE": [-0.25, 0.25, 11.3, 11.6, 11.8], "bonds_at_the_saddle": "C–H 1.57 Å", "log10_prefactor": 13.8}, {"step": "C2H5* → CH2* + CH3*", "rev-vdW-DF2": [0.11, 1.11, 2.1, 4.2, 5.6], "r²SCAN+rVV10": [0.05, 1.22, 1.0, 3.2, 4.8], "optB88-vdW": [0.12, 1.07, 2.5, 4.5, 5.9], "RPBE": [0.18, 1.11, 2.2, 4.2, 5.6], "bonds_at_the_saddle": "C–C 2.05 Å", "log10_prefactor": 13.9}]}, "the_precursor_alone": {"about": "One dose and purge of the precursor on the clean face at 400 °C, in rev-vdW-DF2's simulation.", "gases_given_off_less_taken_up_per_nm2": {"RuO4(g)": -5.4, "RuO3(g)": 0.018}, "left_on_each_nm2": {"O*": 16, "AlO*": 5.5, "Al*": 0.14}, "one_of_its_routes": "RuO4(g) → Ru(s) + 4 O*", "steps": [{"step": "RuO4(g) → RuO4*", "values": "as above"}, {"step": "RuO4* → RuO3* + O*, with no saddle by assumption", "values": "as above"}, {"step": "RuO3* → RuO2* + O*", "values": "as above"}, {"step": "RuO2* → RuO* + O*", "values": "as above"}, {"step": "RuO* → Ru(s) + O*, as at a kink, with no saddle by assumption", "values": "as above"}]}, "by_thermodynamics": {"about": "Each reactant's most favourable overall reaction by itself or with the film, whatever its rate, among the calculated solids and this network's gases, by rev-vdW-DF2's free energy at 300 °C.", "RuO4": {"reaction": "8/3 RuAl(s) + RuO4(g) → 4/3 Al2O3(s) + 11/3 Ru(s)", "electronic energy, and free energy at 200, 300 and 400 °C with each gas at 1 bar, in eV": {"rev-vdW-DF2": [-14.75, -13.43, -13.17, -12.92], "r²SCAN+rVV10": [-15.98, -14.67, -14.41, -14.16], "optB88-vdW": [-15.32, -14.0, -13.75, -13.49], "RPBE": [-11.59, -10.28, -10.02, -9.76]}, "agreement": "The functionals agree on the sign at 300 °C, where they differ by up to 4.39 eV, or 34% of its mean size."}, "Al(C2H5)3": {"reaction": "2 RuAl(s) + Al(C2H5)3(g) → Ru2Al3(s) + 9/4 C(s) + 15/4 CH4(g)", "electronic energy, and free energy at 200, 300 and 400 °C with each gas at 1 bar, in eV": {"rev-vdW-DF2": [-3.03, -4.48, -4.75, -5.01], "r²SCAN+rVV10": [-3.25, -4.7, -4.97, -5.23], "optB88-vdW": [-2.88, -4.33, -4.6, -4.86], "RPBE": [-2.92, -4.37, -4.64, -4.9]}, "agreement": "The functionals agree on the sign at 300 °C, where they differ by up to 0.37 eV, or 8% of its mean size."}}, "decomposition_in_the_gas": {"method": "Single points in Gaussian bases in our DFT code, on PBE0-D3(BJ) structures, for the single steps that a search with the learned potential OrbMol-v2 found likeliest. Saddles have transition-state theory's rates, and bonds that break without one a ceiling, from rejoining at every collision. The rates are for 10 Pa of the vapour in 100 Pa of N2, and are forward ones alone, so less is lost where the products rejoin. Surfaces, chains and routes of several steps aren't counted, and can be far faster. Against 5 measured rates of silanes' and aluminium alkyls' eliminations at high pressure, the rates were off by a mean factor of 18.1 in ωB97M-V, 19.8 in PBE0-D3(BJ) and 86.0 in r²SCAN-D4. As free-energy barriers, in ωB97M-V, 8 differences between them of over 0.2 eV (0.68 on average) were 29% off, and 100% had the right sign. So ωB97M-V missed our pass mark (tenfold, with differences under 50% off and 85% right in sign). No transition metal's rate was checked, nor the slowing at low pressure. These rates aren't in the simulation.", "RuO4": {"fastest_at_400_°C": "RuO4 → RuO3 + O", "doubts": ["Some of these results are doubtful; see the notes after them."], "log10 of a ceiling on the calculated channels' forward rate per second at 200, 300 and 400 °C": {"ωB97M-V": [-20.2, -14.3, -10.3], "PBE0-D3(BJ)": [-25.2, -18.4, -13.7], "r²SCAN-D4": [-33.4, -25.1, -19.3], "ωB97M(2)": [-27.5, -20.3, -15.3], "CCSD(T)": [-25.0, -18.2, -13.6]}, "notes_on_the_results": {"doubts": ["The total lacks RuO4 → RuO2 + O2, which has no rate but may be faster."]}}, "Al(C2H5)3": {"fastest_at_400_°C": "Al(C2H5)3 → AlH(C2H5)2 + C2H4", "log10 of the calculated channels' forward rate per second at 200, 300 and 400 °C": {"ωB97M-V": [-1.5, 1.0, 2.8], "PBE0-D3(BJ)": [-0.8, 1.6, 3.3], "r²SCAN-D4": [0.5, 2.6, 4.2], "ωB97M(2)": [-2.0, 0.6, 2.4], "CCSD(T)": [-1.8, 0.8, 2.6]}}}}, "simulated_growth": {"about": "Simulated every 25 °C. Growth is the metal's atoms a nm² in the last cycle, and counts from 0.15. It's unlimited, as in chemical vapour deposition, if it's over 30 or if a dose of the precursor by itself still deposits over a quarter as much after 200 to 1,900 s of it, on the shared steps, which lack any traps or routes that this cycle's add. That deposit may then still be changing, by tenfold or more. What one reactant deposits otherwise is named at about that share, and etching is a net loss of the metal. Such rates assume an endless supply of gas. Self-limited growth needn't be saturated, since the cycle may clear the residues that stop a reactant by itself. A window is where growth is self-limited, the metal's share of the deposit is within 9 at.% of the film's, the precursor doesn't go on depositing with its residues, and no foreign solid is named. One is named only if it's favoured at the end of every dose (in unlimited growth, of the precursor's), among the elements and the incomplete set of compounds, nearly all binary, that were calculated. The face also has to hold over one atom a nm² of each of its foreign elements, even if only in whole ligands, so a solid may be favoured within a window too. Of several, the one that gains most for each of its atoms is named, though another may be more stable. All four functionals put every checked deposition from a halide, a carbonyl or RuO4 too far uphill, by about half of its enthalpy's mean size, so a lack of growth, or etching, may be false even where they agree.", "doubt": "RuO3 leaves as fast as its vapour pressure in the model allows at 425 to 450 °C in rev-vdW-DF2; 625 to 650 °C in r²SCAN+rVV10; 450 to 475 and 525 °C in optB88-vdW. That rate is an upper bound, and the pressure can be several powers of ten off, so any etching, onset or end of growth there is unsure. Near or below the simulated amounts of O*, DFT's layers rebuild the face or react, so their saturation is unsure, and a real face may go on reacting.", "rev-vdW-DF2": {"outcomes": {"50 to 225 °C": "no growth of RuAl, with solid Al2O3 favoured", "250 to 650 °C": "no growth of RuAl, with solid Al2O3 favoured; the co-reactant by itself, from the clean face, goes on depositing its own metal"}, "°C": [100, 150, 200, 250, 300, 350, 400], "Ru in a cycle": [0, 0, 0, 0, 0, 0, 0], "Al in a cycle": [0, 0, 0, 0, 0, 0, 0], "Ru from the precursor alone": [0, 0, 0.016, 0, 0, 0, 0], "atoms from Al(C2H5)3 alone, in one dose after a long exposure of the clean face": [0.0086, 0, 0.026, 0.31, 3.0, 20, 96], "at_400_°C_where_the_cycles_give_no_growth": {"left_on_each_nm2": {"O*": 16, "AlO*": 5.5, "Al*": 0.14}}}, "r²SCAN+rVV10": {"outcomes": {"50 to 250 °C": "no growth of RuAl, with solid Al2O3 favoured", "275 to 650 °C": "no growth of RuAl, with solid Al2O3 favoured; the co-reactant by itself, from the clean face, goes on depositing its own metal"}, "°C": [100, 150, 200, 250, 300, 350, 400], "Ru in a cycle": [0, 0, 0, 0, 0, 0, 0], "Al in a cycle": [0, 0, 0, 0, 0, 0, 0], "Ru from the precursor alone": [0, 0, 0, 0, 0, 0, 0], "atoms from Al(C2H5)3 alone, in one dose after a long exposure of the clean face": [0, 0, 0.023, 0.091, 0.91, 6.1, 31], "at_400_°C_where_the_cycles_give_no_growth": {"left_on_each_nm2": {"O*": 16, "AlO*": 5.5}, "most_limiting_step": "The face is still slowly filling with O, of which the doses remove less than they bring."}}, "optB88-vdW": {"outcomes": {"50 to 200 °C": "no growth of RuAl, with solid Al2O3 favoured", "225 to 650 °C": "no growth of RuAl, with solid Al2O3 favoured; the co-reactant by itself, from the clean face, goes on depositing its own metal"}, "°C": [100, 150, 200, 250, 300, 350, 400], "Ru in a cycle": [0, 0, 0, 0, 0, 0, 0], "Al in a cycle": [0, 0, 0, 0, 0, 0, 0], "Ru from the precursor alone": [0, 0, 0, 0, 0, 0, 0], "atoms from Al(C2H5)3 alone, in one dose after a long exposure of the clean face": [0, 0.0065, 0.045, 0.51, 4.2, 23, 96], "at_400_°C_where_the_cycles_give_no_growth": {"left_on_each_nm2": {"O*": 16, "AlO*": 5.5, "Al*": 0.13}}}, "RPBE": {"outcomes": {"50 to 425 °C": "no growth of RuAl, with solid Al2O3 favoured", "450 to 650 °C": "no growth of RuAl, with solid Al2O3 favoured; the co-reactant by itself, from the clean face, goes on depositing its own metal"}, "°C": [100, 150, 200, 250, 300, 350, 400], "Ru in a cycle": [0, 0, 0, 0, 0, 0, 0], "Al in a cycle": [0, 0, 0, 0, 0, 0, 0], "Ru from the precursor alone": [0, 0, 0, 0, 0, 0, 0], "atoms from Al(C2H5)3 alone, in one dose after a long exposure of the clean face": [0, 0, 0, 0, 0.0091, 0.021, 0.063], "still_changing_in_the_last_cycle": "575 and 625 to 650 °C", "at_400_°C_where_the_cycles_give_no_growth": {"left_on_each_nm2": {"O*": 16, "AlO*": 5.5}}}, "rev-vdW-DF2, if every adsorbate crowds every other": {"50 to 650 °C": "no growth of RuAl, with solid Al2O3 favoured"}}, "one_simulated_cycle": {"about": "Cycle 100 of rev-vdW-DF2's simulation at 400 °C, on each nm². Only the largest amounts are given.", "doses": [{"dose": "RuO4", "gases_given_off_less_taken_up": {}, "left_after_its_purge": {"O*": 16, "AlO*": 5.5, "Al*": 0.14}, "change_in_solids": {}}, {"dose": "Al(C2H5)3", "gases_given_off_less_taken_up": {}, "left_after_its_purge": {"O*": 16, "AlO*": 5.5, "Al*": 0.14}, "change_in_solids": {}}]}, "simulated_window_up_to_400_°C": {"rev-vdW-DF2": "none", "r²SCAN+rVV10": "none", "optB88-vdW": "none", "RPBE": "none", "agreement": "No functional has one.", "rev-vdW-DF2, if every adsorbate crowds every other": "none"}}